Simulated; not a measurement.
{"material": "amorphous SiO₂/largely crystalline HfO₂ with an oxide layer of 75% Nb and 25% Mo", "family": "dipole layers between amorphous silica and largely crystalline hafnia", "design": {"dopant": "Mo", "codopant": "Nb", "share": 75}, "added_cations_1e14_per_cm2": {"Mo": 1.81, "Nb": 5.44}, "method": "Learned potentials made this structure. NEP89 quenched the two films, and PET-MAD relaxed them, and then, with every mass set to 25 u, melted the middle of the stack at 5000 K, held it at 3200 K for 4.5 ps, cooled it to 1400 K in 9 ps and then to 100 K, and relaxed it. r²SCAN at 500 eV (PAW, Γ point, dipole correction) then relaxed it for up to 12 steps, towards 0.12 eV/Å. Atoms tagged 0 stayed where the potentials put them, and those tagged 2 moved as one body. The undoped stacks' and crystalline oxides' values were calculated beforehand in the DFT code, with the same PAW files. A threshold shift is the vacuum step of a blank, which is the same stack with a layer of HfO₂, less this stack's.", "check_against_measurements": "This method missed its check: for six elements, differences between mean shifts were 0.32 V off, where 0.25 was allowed and predicting no change gives 0.44. That supports a large change's direction, and not its size. The other quantities are unchecked. No measured shift was compared for Mo. No measured shift was compared for Nb.", "limits": "There is no silicon channel, gate metal or fixed charge, and the layer was put at the interface by hand. The potentials have no explicit long-range electrostatics. PET-MAD's energies favour large dipoles more than r²SCAN's do, so it probably exaggerates differences between layers. The slab's free faces can set its gap. The melt's height is fixed by an assumed volume for each oxide, which the added thickness mostly repeats.", "note": "This is one small glass. Its step scatters from glass to glass by 0.6 to 1.2 V, depending on the layer, so only the mean of many is a prediction. A state's shares are as the DFT code divides it among the atoms, and another division would give other shares.", "zero_of_the_shifts": "The blank only adds HfO₂ to HfO₂, which should shift nothing, yet its vacuum step lies 0.26 ± 0.05 V from that of the stack with no layer, for an unknown cause. So the zero of these shifts is unsure by about that much, and those from the blank were mostly more negative than the measured ones. This layer's mean shift is negative from the blank and positive from the stack with no layer, so the calculation doesn't show which way it moves a threshold.", "threshold_shift_of_all_cells_V": {"mean": -0.178, "standard_error": 0.065, "cells": 124, "mean_from_the_stack_with_no_layer": 0.084}, "r2SCAN": {"vacuum_step_hafnia_less_silica_eV": -0.844, "slab_gap_eV": 2.269, "highest_filled_state_shares": {"Si": 0.0, "O": 0.95, "Hf": 0.05, "Nb": 0.0, "Mo": 0.0}, "lowest_empty_state_shares": {"Si": 0.0, "O": 0.35, "Hf": 0.02, "Nb": 0.34, "Mo": 0.29}, "threshold_shift_V": -0.934, "largest_force_left_eV_per_angstrom": 0.281, "dopants": {"Mo": {"effective_coordination_number": 3.87, "oxygen_bond_angstrom": 1.759, "share_of_its_oxygens_on_Si": 0.0, "share_of_its_oxygens_on_Hf": 0.25}, "Nb": {"effective_coordination_number": 4.65, "oxygen_bond_angstrom": 1.921, "share_of_its_oxygens_on_Si": 0.25, "share_of_its_oxygens_on_Hf": 0.33}}, "Si_O_Si_bridges": 45, "oxygens_on_one_Si": 6, "O_O_bonds": 0}, "structure_from_the_learned_potentials": {"cell_angstrom": [10.5, 10.5, 30.0], "elements": "Si O O Si O O O O O O O O O O Si O O O O Si O Si O Si O O O Si O O Si O Si Si O O O O O Si O O Si Si Si Si Si O O O O O O Si Si O O O Si Si Si Si O O O O O O Si Si O O O O O Hf O O Hf Hf O O O Hf Hf O Hf O Hf O O Hf O O O O O O O O O O Hf Hf O Hf O Hf Hf Hf O O Hf O O O O O O O O Hf O O O O O O Hf O O Hf O Hf Hf O Hf O Hf Hf Hf O O O O Nb O O O O O O O O O O O O O O Mo Nb O Nb O Nb Mo O O Nb O O Nb", "tags": "01100000110010110111111101010010011001101110101111100110110000110000011012222112121222122211122222122121112111112111221112112121122211112221212211111111111111111111111111111", "positions_angstrom": [[5.218, 5.362, 8.025], [3.148, 7.086, 10.763], [7.99, 3.848, 9.076], [4.324, 3.213, 6.136], [1.137, 1.319, 5.951], [6.629, 0.207, 6.154], [0.399, 10.289, 8.106], [4.559, 6.758, 7.466], [3.37, 2.296, 9.936], [1.553, 8.638, 12.304], [2.836, 3.386, 5.494], [2.194, 7.564, 6.682], [0.86, 8.21, 9.965], [7.838, 1.337, 8.271], [2.254, 3.336, 9.328], [7.776, 6.64, 9.169], [4.456, 1.588, 6.264], [8.87, 9.02, 9.623], [5.575, 6.551, 12.727], [9.318, 2.106, 12.147], [5.195, 5.546, 9.641], [4.755, 9.53, 9.367], [4.29, 10.308, 10.687], [6.34, 2.516, 12.102], [0.028, 6.51, 5.533], [10.302, 0.951, 12.82], [10.154, 7.907, 7.687], [1.604, 7.424, 11.181], [5.563, 3.87, 5.26], [4.366, 4.037, 7.558], [0.197, 4.603, 11.196], [4.326, 9.26, 6.313], [7.028, 4.199, 5.961], [8.688, 5.303, 8.961], [7.789, 6.291, 14.013], [3.38, 8.829, 8.678], [7.637, 2.713, 6.17], [6.101, 8.627, 9.655], [4.874, 1.79, 12.241], [1.472, 2.885, 6.23], [3.876, 4.798, 11.827], [7.65, 7.735, 11.635], [7.602, 8.025, 10.022], [0.607, 7.782, 6.363], [3.759, 5.612, 10.436], [0.201, 0.11, 6.484], [6.943, 7.363, 13.066], [6.12, 3.961, 12.833], [1.029, 5.958, 11.685], [7.768, 1.981, 12.74], [2.347, 0.943, 11.866], [1.792, 2.91, 7.822], [9.182, 0.542, 6.173], [4.94, 5.086, 13.022], [7.895, 2.318, 9.561], [9.522, 5.233, 7.583], [6.553, 2.358, 10.488], [1.028, 3.45, 10.388], [10.381, 8.952, 8.919], [7.81, 1.194, 6.669], [5.103, 0.162, 6.706], [3.623, 8.076, 7.252], [2.759, 4.886, 9.393], [9.119, 1.848, 10.534], [5.194, 0.178, 8.314], [0.514, 9.245, 5.649], [6.644, 5.122, 7.256], [0.252, 3.848, 5.757], [9.777, 5.136, 5.996], [3.775, 1.273, 11.147], [9.677, 5.358, 10.22], [8.309, 4.967, 5.274], [0.009, 4.405, 21.126], [5.398, 8.453, 22.916], [5.399, 5.734, 22.731], [1.901, 6.989, 24.313], [1.9, 5.735, 22.731], [2.784, 2.46, 16.664], [9.113, 5.81, 20.659], [5.396, 1.733, 24.305], [7.143, 1.968, 20.771], [3.646, 0.44, 24.669], [3.465, 6.928, 20.245], [7.147, 9.571, 23.202], [0.148, 4.326, 23.219], [1.895, 3.208, 22.922], [3.852, 8.533, 19.275], [7.145, 2.88, 24.739], [8.895, 1.733, 24.307], [8.898, 3.212, 22.926], [6.66, 8.723, 13.914], [7.123, 3.475, 19.32], [9.14, 6.059, 16.603], [7.147, 8.135, 24.735], [1.891, 0.485, 22.718], [8.902, 5.74, 22.737], [8.895, 0.486, 22.718], [1.9, 8.455, 22.915], [0.877, 9.293, 14.785], [0.146, 2.88, 24.74], [5.396, 0.482, 22.717], [8.601, 7.632, 19.956], [3.648, 4.323, 23.211], [1.85, 0.443, 20.598], [8.973, 4.614, 19.106], [5.142, 5.941, 20.685], [3.65, 8.137, 24.734], [0.054, 3.209, 19.48], [3.767, 3.616, 19.148], [0.543, 5.582, 17.646], [5.809, 7.556, 19.663], [5.404, 2.32, 18.998], [5.399, 6.987, 24.314], [2.873, 0.051, 14.256], [3.845, 4.356, 21.006], [3.697, 9.861, 21.039], [7.145, 0.439, 24.674], [3.651, 5.692, 24.686], [0.314, 6.548, 19.443], [0.064, 9.67, 21.049], [10.373, 3.595, 17.231], [3.649, 9.572, 23.198], [7.231, 4.838, 21.019], [3.328, 1.786, 20.23], [7.149, 5.692, 24.692], [0.104, 1.377, 15.924], [8.899, 8.458, 22.924], [1.724, 4.233, 18.822], [8.831, 0.753, 20.568], [5.398, 3.207, 22.92], [0.156, 5.693, 24.694], [1.895, 1.733, 24.306], [0.285, 7.904, 17.276], [5.287, 0.891, 20.508], [7.163, 8.898, 19.192], [8.832, 8.722, 15.151], [0.15, 9.574, 23.2], [0.143, 0.438, 24.675], [8.901, 6.99, 24.32], [10.471, 8.535, 19.305], [7.148, 4.326, 23.216], [9.001, 9.949, 18.949], [3.646, 2.881, 24.735], [0.153, 8.136, 24.733], [0.135, 6.672, 14.412], [3.651, 9.28, 15.617], [5.268, 10.173, 15.669], [7.44, 3.689, 17.16], [5.373, 10.036, 19.032], [7.125, 8.795, 17.138], [1.898, 9.313, 19.281], [0.129, 1.725, 20.872], [7.164, 9.924, 20.986], [3.683, 7.752, 14.706], [6.102, 6.049, 16.189], [3.908, 7.984, 17.228], [4.229, 5.052, 14.479], [1.131, 1.411, 18.691], [8.821, 2.103, 18.841], [1.999, 6.064, 16.395], [10.403, 7.975, 15.452], [8.859, 2.571, 16.484], [5.538, 4.787, 19.132], [1.43, 10.354, 13.082], [3.97, 4.718, 17.322], [7.144, 9.696, 15.577], [1.572, 1.301, 16.943], [9.925, 3.647, 12.3], [2.34, 10.191, 16.844], [7.71, 5.346, 15.689], [7.912, 0.886, 15.938], [8.645, 3.627, 15.012], [3.909, 6.028, 16.129]]}, "structure_after_r2SCAN": {"cell_angstrom": [10.5, 10.5, 30.0], "elements": "Si O O Si O O O O O O O O O O Si O O O O Si O Si O Si O O O Si O O Si O Si Si O O O O O Si O O Si Si Si Si Si O O O O O O Si Si O O O Si Si Si Si O O O O O O Si Si O O O O O Hf O O Hf Hf O O O Hf Hf O Hf O Hf O O Hf O O O O O O O O O O Hf Hf O Hf O Hf Hf Hf O O Hf O O O O O O O O Hf O O O O O O Hf O O Hf O Hf Hf O Hf O Hf Hf Hf O O O O Nb O O O O O O O O O O O O O O Mo Nb O Nb O Nb Mo O O Nb O O Nb", "tags": "01100000110010110111111101010010011001101110101111100110110000110000011012222112121222122211122222122121112111112111221112112121122211112221212211111111111111111111111111111", "positions_angstrom": [[5.218, 5.362, 8.025], [3.141, 7.104, 10.73], [7.97, 3.87, 9.079], [4.324, 3.213, 6.136], [1.137, 1.319, 5.951], [6.629, 0.207, 6.154], [0.399, 10.289, 8.106], [4.559, 6.758, 7.466], [3.427, 2.359, 9.878], [1.552, 8.638, 12.273], [2.836, 3.386, 5.494], [2.194, 7.564, 6.682], [0.862, 8.201, 9.943], [7.838, 1.337, 8.271], [2.26, 3.364, 9.311], [7.775, 6.646, 9.181], [4.456, 1.588, 6.264], [8.872, 9.022, 9.625], [5.446, 6.608, 12.62], [9.29, 2.159, 12.13], [5.183, 5.543, 9.634], [4.753, 9.534, 9.363], [4.306, 10.34, 10.67], [6.311, 2.552, 12.048], [0.028, 6.51, 5.533], [10.272, 1.029, 12.804], [10.154, 7.907, 7.687], [1.602, 7.432, 11.17], [5.563, 3.87, 5.26], [4.366, 4.037, 7.558], [0.208, 4.62, 11.19], [4.326, 9.26, 6.313], [7.028, 4.199, 5.961], [8.688, 5.313, 8.96], [7.555, 6.469, 14.054], [3.38, 8.829, 8.678], [7.637, 2.713, 6.17], [6.093, 8.626, 9.633], [4.842, 1.834, 12.212], [1.472, 2.885, 6.23], [3.802, 4.781, 11.744], [7.591, 7.787, 11.634], [7.591, 8.04, 10.017], [0.607, 7.782, 6.363], [3.722, 5.632, 10.377], [0.201, 0.11, 6.484], [6.767, 7.483, 13.018], [6.104, 4.034, 12.701], [1.03, 5.974, 11.69], [7.734, 2.034, 12.711], [2.289, 0.985, 11.682], [1.792, 2.91, 7.822], [9.182, 0.542, 6.173], [4.89, 5.108, 12.899], [7.885, 2.334, 9.544], [9.522, 5.233, 7.583], [6.527, 2.343, 10.443], [1.059, 3.468, 10.4], [10.381, 8.952, 8.919], [7.81, 1.194, 6.669], [5.103, 0.162, 6.706], [3.623, 8.076, 7.252], [2.722, 4.931, 9.321], [9.108, 1.887, 10.52], [5.194, 0.178, 8.314], [0.514, 9.245, 5.649], [6.644, 5.122, 7.256], [0.252, 3.848, 5.757], [9.777, 5.136, 5.996], [3.771, 1.312, 11.088], [9.705, 5.368, 10.193], [8.309, 4.967, 5.274], [-0.196, 4.636, 20.973], [5.19, 8.711, 22.779], [5.191, 5.992, 22.595], [1.693, 7.247, 24.176], [1.692, 5.993, 22.595], [2.118, 2.693, 15.786], [8.904, 6.04, 20.516], [5.188, 1.991, 24.168], [6.977, 2.217, 20.627], [3.438, 0.698, 24.533], [3.248, 7.234, 20.207], [6.939, 9.829, 23.065], [-0.06, 4.584, 23.082], [1.687, 3.466, 22.786], [3.644, 8.806, 19.197], [6.937, 3.139, 24.602], [8.687, 1.991, 24.171], [8.69, 3.47, 22.79], [6.418, 8.867, 13.791], [6.85, 3.754, 19.206], [8.866, 6.268, 16.608], [6.939, 8.393, 24.598], [1.683, 0.743, 22.581], [8.694, 5.998, 22.601], [8.687, 0.744, 22.582], [1.692, 8.713, 22.778], [0.788, 9.424, 14.67], [-0.062, 3.138, 24.604], [5.188, 0.74, 22.581], [8.391, 7.872, 19.827], [3.44, 4.581, 23.075], [1.664, 0.716, 20.45], [8.741, 4.806, 18.995], [4.911, 6.212, 20.569], [3.441, 8.395, 24.597], [-0.143, 3.464, 19.311], [3.514, 3.82, 19.117], [0.377, 5.802, 17.491], [5.597, 7.781, 19.499], [5.168, 2.553, 18.916], [5.191, 7.245, 24.177], [2.827, 0.085, 14.059], [3.603, 4.649, 20.913], [3.495, 10.115, 20.906], [6.937, 0.697, 24.538], [3.443, 5.95, 24.55], [0.088, 6.79, 19.289], [-0.134, 9.909, 20.918], [10.178, 3.759, 17.089], [3.441, 9.83, 23.061], [6.994, 5.111, 20.875], [3.179, 2.059, 20.283], [6.941, 5.95, 24.555], [-0.417, 1.339, 16.049], [8.691, 8.716, 22.787], [1.511, 4.532, 18.703], [8.617, 0.966, 20.437], [5.19, 3.466, 22.783], [-0.052, 5.951, 24.558], [1.687, 1.991, 24.169], [0.067, 8.15, 17.138], [5.107, 1.123, 20.405], [6.95, 9.115, 19.041], [8.644, 9.023, 14.937], [-0.058, 9.832, 23.063], [-0.065, 0.697, 24.538], [8.693, 7.248, 24.183], [10.267, 8.774, 19.188], [6.94, 4.584, 23.08], [8.802, 10.181, 18.816], [3.438, 3.139, 24.598], [-0.055, 8.394, 24.597], [-0.075, 6.824, 14.455], [3.401, 9.282, 15.58], [5.008, 10.199, 15.616], [7.124, 3.914, 17.115], [5.19, 10.284, 18.911], [6.981, 8.946, 16.983], [1.678, 9.62, 19.124], [-0.08, 1.937, 20.633], [6.962, 10.156, 20.851], [3.495, 7.748, 14.669], [5.788, 6.227, 16.2], [3.612, 8.244, 17.206], [4.162, 5.001, 14.347], [1.258, 1.882, 18.518], [8.588, 2.312, 18.613], [1.91, 6.212, 16.377], [10.173, 8.235, 15.345], [8.558, 2.698, 16.508], [5.231, 5.039, 19.004], [1.413, 10.412, 12.938], [3.748, 4.558, 17.096], [6.89, 9.888, 15.446], [1.244, 1.584, 16.702], [9.905, 3.691, 12.287], [2.11, 10.535, 16.621], [7.482, 5.509, 15.714], [7.522, 1.127, 15.838], [8.366, 3.849, 15.047], [3.809, 5.941, 15.974]]}, "run_times": ["melt and quench of 2 cells with the learned potential PET-MAD, 64 runs (173 atoms): 2,499 to 8,274 s each on 4 vCPUs (AMD EPYC, Intel Xeon).", "r²SCAN relaxation, 127 runs (173 atoms): 129 to 1,338 s each on 16 vCPUs (AMD EPYC, Intel Xeon).", "HSE06 single point, 4 runs (173 atoms): 445 to 1,099 s each on 16 vCPUs (AMD EPYC, Intel Xeon)."]}